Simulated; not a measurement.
{"formula": "K3Ce3TiSe8", "space_group": "R-3m", "property": "plasma frequency and Fermi velocity", "method": {"name": "r²SCAN+rVV10", "program": "The DFT code and BoltzTraP2 26.3.1", "known_error": "In our tests on 28 metals, its plasma frequencies missed the measured ones by 13% in the median and were mostly too high, most of all in the magnets Fe and FeSn, at 1.7 and 2.6 times the measured."}, "notes": ["BoltzTraP2 interpolated the bands from 146 irreducible k-points. The sums over the Fermi surface are at 300 K, without spin–orbit coupling. The plasma frequency is Drude's, unscreened. All electrons are taken to have one mean free path λ, which isn't calculated. Correlations that make electrons heavier are left out.", "These are the figures of the magnetic order that is given, and can change much with that order.", "Where Ce's 4f states lie at the Fermi level, their correlation can make the real velocity and plasma frequency far lower.", "The remaining notes are on the crystal's structure and ground state.", "r²SCAN leaves the 4f electron of trivalent Ce at the Fermi level, which can make an insulator a metal. A partly filled 4f shell has several states in r²SCAN, and a calculation can end in one that is up to 0.1 eV per atom above the lowest.", "r²SCAN+rVV10 can give a metal moments that are too large, or that the real one lacks, and can choose the wrong order."], "caution": "Some of these results are doubtful; see the notes after them.", "values": {"plasma_frequency_eV": 0.24, "rms_fermi_velocity_1e5_m_per_s": 0.56, "resistivity_times_mean_free_path_1e-16_ohm_m2": 698, "lowest_plasma_frequency_eV": 0.08, "highest_plasma_frequency_eV": 0.29, "resistivity_times_mean_free_path_along_best_axis_1e-16_ohm_m2": 492, "resistivity_times_mean_free_path_along_worst_axis_1e-16_ohm_m2": null, "spin_polarisation_of_current_percent": 95}, "structure": {"cell": {"a": 8.423, "c": 23.005}, "sites": [["K", "9d", 0.5, 0, 0.5], ["Ce", "9e", 0.5, 0, 0], ["Ti", "3a", 0, 0, 0], ["Se", "6c", 0, 0, 0.2609], ["Se", "18h", 0.1488, 0.8512, 0.065]], "relaxed_in": "r²SCAN+rVV10", "starting_structure": "a calculated one from the Alexandria database"}, "ground_state": {"method": "r²SCAN+rVV10", "program": "dft", "energy_above_hull_meV_per_atom": 65, "magnetic_order": "ferromagnetic", "kind_of_order_is_decided_in_this_method": false}, "notes_on_the_results": {"notes": ["The plasma frequency is 0.29 eV in the ab plane and 0.08 along c, with a root mean square of 0.24.", "The resistivity times λ is 492 × 10⁻¹⁶ Ω m² in the ab plane and 4400 along c, with a harmonic mean of 698. A product of over 999 isn't given as a value, since it is only rough, and the k-mesh's noise can make it far too low.", "The mean plasma frequency is 0.24 eV for the majority spin and 0.04 eV for the minority spin, which add in squares. In these sums the two spins have 0.22 and 0.00 states per eV and atom. With one relaxation time, the current's spin polarisation is 95%, in favour of the majority spin.", "A plasma frequency under 0.2 eV may be mostly the k-mesh's noise.", "The remaining notes are on the crystal's structure and ground state.", "The magnetic order is undecided, since the lowest states are too close to rank with confidence."]}, "run_times": {"this_property": ["r²SCAN+rVV10 single point with band energies, 5 runs (15 atoms, 6×6×6 k-mesh, spin-polarised): from 3.0 min (bands at 28 k-points) to 15 min (bands at 320 k-points) on 16 vCPUs (Intel Xeon), summing to 37 min.", "BoltzTraP2, band interpolation and Boltzmann transport, 3 runs (15 atoms, 9 bands): from 3 s (28 irreducible k-points) to 4 s (146 irreducible k-points) on 4 vCPUs (AMD EPYC), summing to 11 s.", "Together these used 9.8 vCPU-hours."]}}